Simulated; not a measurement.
{"formula": "Ti2O", "space_group": "P-3m1", "property": "a calculation that gave no result", "of": {"calculation": "a core-hole calculation", "settings": {"element": "Ti", "functional": "hse06"}}, "method": {"name": "a core-hole calculation in HSE06, for the crystal as relaxed in r²SCAN", "program": "dft"}, "notes": ["The remaining notes are on the crystal's structure and ground state.", "A real form can lie above another if it is made at high pressure or temperature. DFT can also misrank two forms, as r²SCAN puts rutile above anatase, and hcp Co above bcc."], "caution": "The crystal's structure or ground state is in some doubt; see the notes after the results.", "structure": {"cell": {"a": 2.952, "c": 4.813}, "sites": [["Ti", "2d", "1/3", "2/3", 0.2688], ["O", "1a", 0, 0, 0]], "relaxed_in": "r²SCAN", "starting_structure": "a calculated one from the Materials Project"}, "ground_state": {"method": "r²SCAN", "program": "dft", "energy_above_hull_meV_per_atom": 6, "magnetic_order": "none"}, "notes_on_the_results": {"notes": ["The DFT code gave no binding energy, since with the hole the supercell's moments or occupations changed by more than it allows for a hole.", "The remaining notes are on the crystal's structure and ground state.", "The crystal lies 6 meV per atom above another structure of this formula, one built by analogy with a form of Ti₆O₂N, in space group Pnnm."]}, "run_times": {"this_calculation": ["HSE06 single point (3 atoms, 864 k-points): 43 s on 16 vCPUs (Intel Xeon).", "HSE06 ΔSCF core-level binding energy from a ground state and a spin-polarised core-hole run, with its final state rejected (54 atoms, 48 k-points): 57 min on 32 vCPUs (AMD EPYC).", "Together these used 30 vCPU-hours."]}}